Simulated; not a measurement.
{"material": "amorphous SiO₂/largely crystalline HfO₂ with an oxide layer of 50% Lu and 50% Nb", "family": "dipole layers between amorphous silica and largely crystalline hafnia", "design": {"dopant": "Nb", "codopant": "Lu", "share": 50}, "added_cations_1e14_per_cm2": {"Lu": 3.63, "Nb": 3.63}, "method": "Learned potentials made this structure. NEP89 quenched the two films, and PET-MAD relaxed them, and then, with every mass set to 25 u, melted the middle of the stack at 5000 K, held it at 3200 K for 4.5 ps, cooled it to 1400 K in 9 ps and then to 100 K, and relaxed it. r²SCAN at 500 eV (PAW, Γ point, dipole correction) then relaxed it for up to 12 steps, towards 0.12 eV/Å. Atoms tagged 0 stayed where the potentials put them, and those tagged 2 moved as one body. The undoped stacks' and crystalline oxides' values were calculated beforehand in the DFT code, with the same PAW files. A threshold shift is the vacuum step of a blank, which is the same stack with a layer of HfO₂, less this stack's.", "check_against_measurements": "This method missed its check: for six elements, differences between mean shifts were 0.32 V off, where 0.25 was allowed and predicting no change gives 0.44. That supports a large change's direction, and not its size. The other quantities are unchecked. No measured shift was compared for Lu. No measured shift was compared for Nb.", "limits": "There is no silicon channel, gate metal or fixed charge, and the layer was put at the interface by hand. The potentials have no explicit long-range electrostatics. PET-MAD's energies favour large dipoles more than r²SCAN's do, so it probably exaggerates differences between layers. The slab's free faces can set its gap. The melt's height is fixed by an assumed volume for each oxide, which the added thickness mostly repeats.", "note": "This is one small glass. Its step scatters from glass to glass by 0.6 to 1.2 V, depending on the layer, so only the mean of many is a prediction. A state's shares are as the DFT code divides it among the atoms, and another division would give other shares.", "zero_of_the_shifts": "The blank only adds HfO₂ to HfO₂, which should shift nothing, yet its vacuum step lies 0.26 ± 0.05 V from that of the stack with no layer, for an unknown cause. So the zero of these shifts is unsure by about that much, and those from the blank were mostly more negative than the measured ones.", "threshold_shift_of_all_cells_V": {"mean": 0.104, "standard_error": 0.074, "cells": 128, "mean_from_the_stack_with_no_layer": 0.369}, "r2SCAN": {"vacuum_step_hafnia_less_silica_eV": -1.109, "slab_gap_eV": 3.741, "highest_filled_state_shares": {"O": 0.95, "Si": 0.0, "Hf": 0.04, "Nb": 0.0, "Lu": 0.0}, "lowest_empty_state_shares": {"O": 0.32, "Si": 0.0, "Hf": 0.07, "Nb": 0.6, "Lu": 0.01}, "threshold_shift_V": -0.89, "largest_force_left_eV_per_angstrom": 0.112, "dopants": {"Lu": {"effective_coordination_number": 5.54, "oxygen_bond_angstrom": 2.217, "share_of_its_oxygens_on_Si": 0.19, "share_of_its_oxygens_on_Hf": 0.62}, "Nb": {"effective_coordination_number": 4.78, "oxygen_bond_angstrom": 1.938, "share_of_its_oxygens_on_Si": 0.19, "share_of_its_oxygens_on_Hf": 0.57}}, "Si_O_Si_bridges": 44, "oxygens_on_one_Si": 8, "O_O_bonds": 0}, "HSE06_on_that_structure": {"vacuum_step_hafnia_less_silica_eV": -1.194, "slab_gap_eV": 4.907}, "structure_from_the_learned_potentials": {"cell_angstrom": [10.5, 10.5, 29.0], "elements": "O O O O Si O O Si O O O Si O O Si O O Si O O O O O O O O O O Si O Si O Si O O Si O Si O O O O Si O Si O O Si O O Si Si Si O O Si O O O O O Si Si O Si Si O Si Si Si O O O O O O O O O O O Hf Hf O Hf Hf O O O O O O O O O O O O O Hf O Hf O Hf O O O Hf O O O O Hf O O O O O Hf O Hf O Hf Hf Hf Hf Hf Hf Hf Hf O O O Hf Hf O O Hf O O O Hf O Hf Nb O O O Nb Lu Nb O O O O O O O O O Nb O O O Lu Lu Lu O", "tags": "101111010100111100110011010010011000100010010101010101110000000101001001112111112221212111222121222222121211122211112212112111112122122222221112111111111111111111111111", "positions_angstrom": [[1.481, 1.984, 9.636], [8.316, 8.392, 5.234], [3.064, 6.036, 12.082], [9.047, 8.722, 14.271], [2.882, 2.215, 10.486], [8.159, 4.303, 11.932], [6.318, 6.711, 5.055], [3.986, 5.039, 11.171], [1.421, 1.264, 5.309], [6.355, 0.219, 10.064], [6.534, 1.057, 5.734], [5.37, 5.598, 5.747], [0.222, 10.076, 12.867], [4.235, 5.456, 9.604], [6.952, 5.291, 12.339], [2.666, 1.24, 11.755], [9.181, 1.003, 5.375], [1.27, 0.757, 8.606], [5.029, 1.761, 18.184], [7.942, 1.904, 11.084], [0.269, 9.429, 5.51], [5.67, 9.144, 5.542], [5.446, 4.85, 11.845], [3.99, 9.699, 10.066], [2.613, 5.385, 7.35], [3.422, 8.278, 13.514], [7.86, 4.992, 7.911], [8.038, 2.604, 7.092], [2.408, 7.446, 12.564], [3.978, 0.631, 5.51], [2.709, 4.539, 5.966], [9.201, 6.241, 9.779], [2.668, 8.754, 9.684], [3.137, 3.019, 6.263], [5.168, 0.045, 7.807], [8.206, 8.943, 8.134], [1.449, 9.757, 9.244], [0.126, 0.5, 5.893], [1.202, 4.577, 5.374], [2.591, 0.856, 7.679], [3.081, 3.7, 11.047], [9.595, 8.329, 7.556], [6.825, 8.054, 5.816], [2.253, 8.281, 11.169], [2.78, 1.459, 6.178], [4.203, 1.77, 9.646], [8.992, 4.563, 5.572], [8.508, 7.375, 10.707], [10.44, 6.802, 5.581], [5.568, 1.141, 12.352], [10.389, 5.257, 6.054], [10.192, 8.571, 13.098], [3.793, 6.082, 8.191], [7.275, 6.718, 11.576], [9.396, 3.65, 9.71], [6.883, 0.787, 11.508], [3.939, 5.173, 5.078], [8.042, 10.459, 7.569], [7.034, 8.044, 7.445], [0.086, 0.824, 7.505], [4.993, 6.322, 7.148], [9.786, 8.22, 5.94], [7.77, 4.099, 6.562], [8.114, 8.624, 9.717], [9.235, 4.966, 8.781], [4.938, 0.352, 9.345], [6.305, 4.276, 5.903], [5.329, 0.082, 6.184], [9.002, 3.113, 11.214], [7.97, 1.132, 6.457], [10.423, 5.112, 7.689], [9.57, 7.941, 11.755], [3.75, 7.71, 16.304], [1.92, 0.162, 20.046], [5.748, 7.085, 23.891], [9.921, 7.042, 20.341], [7.235, 3.581, 19.918], [2.791, 0.241, 14.075], [8.064, 3.661, 16.38], [4.622, 7.09, 20.27], [8.51, 1.834, 22.128], [1.79, 8.831, 23.517], [4.376, 0.082, 22.418], [2.22, 5.396, 18.169], [9.624, 3.584, 22.418], [6.024, 5.28, 19.806], [5.788, 5.328, 21.935], [9.947, 5.381, 18.327], [5.81, 9.284, 14.436], [6.562, 6.883, 16.144], [8.189, 7.08, 23.943], [2.938, 0.081, 23.941], [3.261, 5.332, 22.129], [7.622, 1.297, 14.546], [0.497, 7.084, 23.889], [4.729, 3.558, 20.244], [5.748, 3.581, 23.892], [0.54, 8.83, 21.932], [2.938, 3.581, 23.945], [1.789, 5.331, 23.517], [8.189, 0.081, 23.941], [7.042, 8.83, 23.518], [9.42, 0.292, 16.83], [1.79, 1.829, 23.517], [9.889, 8.636, 18.356], [0.538, 5.332, 21.931], [2.328, 8.899, 18.351], [0.86, 8.877, 19.788], [1.916, 7.093, 20.006], [3.261, 1.833, 22.128], [8.512, 8.831, 22.128], [8.509, 5.332, 22.127], [8.694, 6.958, 18.761], [0.827, 2.186, 14.717], [4.014, 10.302, 16.474], [9.842, 0.16, 19.91], [8.189, 3.583, 23.944], [5.788, 1.823, 21.935], [3.369, 7.041, 18.489], [0.538, 1.823, 21.933], [1.005, 1.351, 13.028], [7.22, 6.982, 20.178], [7.041, 1.83, 23.519], [6.107, 8.71, 19.922], [3.496, 0.088, 18.598], [0.886, 5.308, 19.778], [0.84, 1.931, 19.768], [5.71, 8.623, 16.501], [4.375, 3.583, 22.421], [6.184, 1.795, 19.831], [2.938, 7.081, 23.942], [5.789, 8.829, 21.934], [4.863, 8.798, 18.365], [9.626, 0.082, 22.416], [7.041, 5.331, 23.519], [3.261, 8.832, 22.128], [0.498, 3.583, 23.887], [4.376, 7.083, 22.418], [5.748, 0.083, 23.89], [0.497, 0.082, 23.889], [9.906, 3.576, 20.286], [8.745, 3.64, 18.478], [4.759, 5.463, 18.288], [9.626, 7.082, 22.416], [7.557, 10.013, 14.288], [1.25, 9.619, 15.967], [3.12, 7.572, 8.671], [6.979, 10.223, 16.487], [2.879, 9.26, 15.371], [6.623, 1.877, 16.42], [8.582, 10.228, 18.313], [1.986, 3.562, 19.984], [0.979, 7.538, 13.363], [7.426, 5.381, 18.123], [10.301, 2.58, 11.995], [6.948, 5.272, 13.978], [7.18, 10.444, 19.883], [7.417, 8.531, 18.185], [7.613, 10.095, 12.37], [2.322, 1.687, 18.029], [6.793, 5.014, 15.888], [10.368, 2.458, 18.06], [4.669, 0.101, 20.279], [5.435, 3.828, 16.069], [0.758, 1.247, 16.496], [4.072, 10.234, 12.549], [3.516, 3.629, 18.44], [7.735, 1.735, 18.287]]}, "structure_after_r2SCAN": {"cell_angstrom": [10.5, 10.5, 29.0], "elements": "O O O O Si O O Si O O O Si O O Si O O Si O O O O O O O O O O Si O Si O Si O O Si O Si O O O O Si O Si O O Si O O Si Si Si O O Si O O O O O Si Si O Si Si O Si Si Si O O O O O O O O O O O Hf Hf O Hf Hf O O O O O O O O O O O O O Hf O Hf O Hf O O O Hf O O O O Hf O O O O O Hf O Hf O Hf Hf Hf Hf Hf Hf Hf Hf O O O Hf Hf O O Hf O O O Hf O Hf Nb O O O Nb Lu Nb O O O O O O O O O Nb O O O Lu Lu Lu O", "tags": "101111010100111100110011010010011000100010010101010101110000000101001001112111112221212111222121222222121211122211112212112111112122122222221112111111111111111111111111", "positions_angstrom": [[1.503, 1.961, 9.658], [8.316, 8.392, 5.234], [3.118, 5.976, 12.092], [9.152, 8.692, 14.156], [2.924, 2.206, 10.471], [8.184, 4.276, 11.952], [6.318, 6.711, 5.055], [4.046, 5.018, 11.158], [1.421, 1.264, 5.309], [6.317, 0.161, 10.058], [6.534, 1.057, 5.734], [5.37, 5.598, 5.747], [0.344, 10.029, 12.757], [4.256, 5.487, 9.605], [6.99, 5.275, 12.393], [2.769, 1.252, 11.76], [9.181, 1.003, 5.375], [1.27, 0.757, 8.606], [5.501, 1.65, 17.916], [7.965, 1.937, 10.863], [0.269, 9.429, 5.51], [5.67, 9.144, 5.542], [5.505, 4.837, 11.82], [3.948, 9.677, 10.072], [2.613, 5.385, 7.35], [3.469, 8.282, 13.326], [7.86, 4.992, 7.911], [8.038, 2.604, 7.092], [2.436, 7.396, 12.455], [3.978, 0.631, 5.51], [2.709, 4.539, 5.966], [9.18, 6.24, 9.76], [2.646, 8.726, 9.634], [3.137, 3.019, 6.263], [5.168, 0.045, 7.807], [8.206, 8.943, 8.134], [1.437, 9.747, 9.216], [0.126, 0.5, 5.893], [1.202, 4.577, 5.374], [2.591, 0.856, 7.679], [3.131, 3.693, 11.005], [9.595, 8.329, 7.556], [6.825, 8.054, 5.816], [2.16, 8.098, 11.024], [2.78, 1.459, 6.178], [4.221, 1.756, 9.612], [8.992, 4.563, 5.572], [8.521, 7.368, 10.705], [10.44, 6.802, 5.581], [5.727, 1.253, 12.327], [10.389, 5.257, 6.054], [10.295, 8.534, 13.003], [3.793, 6.082, 8.191], [7.333, 6.714, 11.638], [9.464, 3.672, 9.7], [6.963, 0.821, 11.405], [3.939, 5.173, 5.078], [8.042, 10.459, 7.569], [7.034, 8.044, 7.445], [0.086, 0.824, 7.505], [4.993, 6.322, 7.148], [9.786, 8.22, 5.94], [7.77, 4.099, 6.562], [8.11, 8.613, 9.714], [9.235, 4.966, 8.781], [4.91, 0.314, 9.34], [6.305, 4.276, 5.903], [5.329, 0.082, 6.184], [9.014, 3.119, 11.171], [7.97, 1.132, 6.457], [10.423, 5.112, 7.689], [9.676, 7.904, 11.668], [3.983, 7.592, 16.017], [2.466, 0.176, 19.743], [6.304, 7.101, 23.602], [10.482, 7.052, 20.052], [7.774, 3.651, 19.636], [2.838, 0.196, 14.049], [8.285, 3.747, 16.208], [5.183, 7.068, 19.94], [9.067, 1.849, 21.84], [2.347, 8.846, 23.229], [4.933, 0.097, 22.13], [2.804, 5.384, 17.889], [10.18, 3.599, 22.129], [6.57, 5.357, 19.516], [6.345, 5.344, 21.646], [10.474, 5.405, 18.051], [5.9, 9.299, 13.986], [6.912, 6.997, 15.984], [8.746, 7.095, 23.655], [3.494, 0.097, 23.653], [3.818, 5.348, 21.841], [8.029, 1.324, 14.279], [1.053, 7.099, 23.601], [5.273, 3.606, 19.88], [6.304, 3.597, 23.604], [1.096, 8.845, 21.644], [3.495, 3.597, 23.657], [2.346, 5.347, 23.229], [8.746, 0.096, 23.653], [7.599, 8.846, 23.23], [9.673, 0.309, 16.614], [2.347, 1.845, 23.229], [10.499, 8.735, 18.17], [1.095, 5.348, 21.643], [2.859, 8.854, 18.095], [1.449, 8.844, 19.559], [2.487, 7.059, 19.753], [3.817, 1.848, 21.84], [9.069, 8.846, 21.84], [9.066, 5.348, 21.839], [9.252, 7.065, 18.484], [0.948, 2.197, 14.587], [4.182, 10.19, 16.184], [10.406, 0.214, 19.789], [8.745, 3.598, 23.656], [6.345, 1.839, 21.647], [3.895, 7.043, 18.205], [1.094, 1.838, 21.645], [1.046, 1.343, 12.906], [7.769, 7.055, 19.885], [7.597, 1.845, 23.231], [6.624, 8.791, 19.597], [3.992, 0.088, 18.294], [1.432, 5.296, 19.487], [1.407, 1.968, 19.5], [5.822, 8.612, 15.984], [4.932, 3.598, 22.133], [6.672, 1.849, 19.56], [3.495, 7.096, 23.654], [6.345, 8.845, 21.646], [5.399, 8.79, 18.0], [10.183, 0.098, 22.128], [7.598, 5.347, 23.231], [3.817, 8.847, 21.84], [1.054, 3.599, 23.599], [4.932, 7.099, 22.13], [6.305, 0.098, 23.602], [1.054, 0.097, 23.601], [10.462, 3.608, 19.997], [9.251, 3.689, 18.208], [5.429, 5.514, 17.815], [10.183, 7.098, 22.128], [7.756, 10.05, 14.09], [1.324, 9.433, 15.855], [3.139, 7.592, 8.588], [7.096, 10.186, 16.004], [2.929, 9.126, 15.201], [7.066, 1.88, 16.173], [9.167, 10.346, 18.286], [2.553, 3.568, 19.656], [1.054, 7.493, 13.334], [7.958, 5.495, 17.88], [10.297, 2.537, 11.941], [6.927, 5.237, 14.024], [7.716, 10.537, 19.749], [8.063, 8.749, 18.044], [7.762, 10.126, 12.166], [2.79, 1.69, 17.712], [6.889, 5.064, 15.994], [10.795, 2.386, 17.83], [5.199, 0.057, 19.985], [5.642, 3.666, 16.071], [1.125, 1.144, 16.28], [4.291, 10.275, 12.589], [4.093, 3.598, 18.003], [8.178, 1.758, 18.068]]}, "run_times": ["melt and quench of 2 cells with the learned potential PET-MAD, 64 runs (168 atoms): 2,389 to 7,216 s each on 4 vCPUs (AMD EPYC, Intel Xeon).", "r²SCAN relaxation, 128 runs (168 atoms): 129 to 948 s each on 16 vCPUs (AMD EPYC, Intel Xeon).", "HSE06 single point, 4 runs (168 atoms): 418 to 875 s each on 16 vCPUs (AMD EPYC, Intel Xeon)."]}